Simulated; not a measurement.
{"formula": "LaRu2B6", "space_group": "Immm", "property": "orbital make-up of the electronic states", "method": {"name": "r²SCAN, with Löwdin's projections of the states", "program": "our DFT code", "known_error": "In our tests on 61 crystals, our DFT code and VASP agreed within 0.05 eV on a centre and 1 point on a share nine times in ten, but another choice of orbitals often changes a share by 10 to 60% of itself, and typically moves a centre by 0.1 eV, or by 0.3 for an early metal's d and 0.7 for a metal's p."}, "notes": ["Our DFT code projects the states on free atoms' orbitals, made orthogonal by Löwdin's method, and our own script averages over energy, so counts and shares are approximate.", "A shell's centre is the mean energy of the middle 80% of its filled states, over all its element's atoms, and its marks are the means around their 10% and 90% points. Its count includes its share of the bonds, so a formally empty shell has one too.", "Energies are from the Fermi level, and states are counted down to −12 eV, or −17 for La 5d and B 2p. A shell may have gaps between its marks, so its centre is a mean and needn't be a level. Weight in a distant band can pull a mark far out, and the centre too.", "Densities of states are of both spins, and are converged to about 5%, except beside narrow peaks and in dips. Those at the Fermi level are averaged over about 0.1 eV, so beside a steep edge they take in its tail.", "The rest of the states lies in shells that aren't named, such as most elements' outer s, or in no orbital, as between the atoms. Most metals' empty p shells aren't projected on, so their neighbours' counts and shares take in part of that weight.", "The d shell of La is wide enough to take in part of the neighbours' states, so its weight in the filled states and at the Fermi level can be too high.", "The f shell of La is empty in the free atom, so its count is mixed in from other states, and its weight in the filled states and at the Fermi level depends much on the projection."], "values": {"filled_shells": {"La 5d": {"electrons_per_atom": 2.0, "centre_eV": -4.15, "lower_mark_eV": -10.5, "upper_mark_eV": -1.0}, "La 4f": {"electrons_per_atom": 0.3, "centre_eV": -1.8, "lower_mark_eV": -6.3, "upper_mark_eV": -0.2}, "Ru 4d": {"electrons_per_atom": 7.0, "centre_eV": -3.58, "lower_mark_eV": -7.5, "upper_mark_eV": -0.7}, "B 2p": {"electrons_per_atom": 2.4, "centre_eV": -5.06, "lower_mark_eV": -10.0, "upper_mark_eV": -1.4}}, "states_at_the_fermi_level_per_eV_per_atom": 0.33, "mean_states_per_eV_per_atom_in_ranges_from_the_fermi_level": {"−1.5 to 0 eV": 0.39, "−0.3 to 0 eV": 0.33, "0 to 0.3 eV": 0.26, "0 to 1.5 eV": 0.27}, "shares_at_the_fermi_level_percent": {"Ru 4d": 52, "B 2p": 33, "La 5d": 6, "La 4f": 4, "the rest": 5}, "states_at_the_fermi_level_per_eV_per_atom_of_its_element": {"La 5d": 0.17, "La 4f": 0.12, "Ru 4d": 0.77, "B 2p": 0.16}}, "structure": {"cell": {"a": 3.323, "b": 6.56, "c": 8.519}, "sites": [["La", "2a", 0, 0, 0], ["Ru", "4j", 0.5, 0, 0.3399], ["B", "4h", 0, 0.1418, 0.5], ["B", "8l", 0, 0.2357, 0.3071]], "relaxed_in": "r²SCAN", "starting_structure": "a calculated one from the Alexandria database"}, "ground_state": {"method": "r²SCAN", "program": "our DFT code", "energy_above_hull_meV_per_atom": 108, "magnetic_order": "none"}, "notes_on_the_results": {"notes": ["Within 1.5 eV of the Fermi level the density of states, per eV and atom and averaged over about 0.1 eV, is highest (0.53) at −0.45 eV. Within 1.5 eV of the Fermi level it is lowest (0.19) at +0.35 eV."]}, "run_times": {"this_property": ["Our DFT code, r²SCAN single point with density of states (9 atoms, 12×12×12 k-mesh, 22×22×22 k-mesh for the density of states): 33 s on 16 vCPUs (AMD EPYC)."]}}